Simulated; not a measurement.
{"formula": "CeTa2VO8", "space_group": "C2/m", "property": "magnetic ground state among collinear orders", "method": {"name": "r²SCAN+U (U = 1 eV on Ce and 1 eV on V)", "program": "dft", "known_error": "On oxides and halides with a U in our tests, it told rightly whether a magnet has a net moment or is an antiferromagnet in 158 of 184, missed measured ordered moments by 0.3 μB on average, and gave an order to 10 of 11 that really have none."}, "notes": ["The moments are spins alone, and a site's is that within a sphere whose radius is about 0.4 of its atom's shortest bond.", "The values with spin–orbit coupling rest on a further run, with no atom moved and the spins started along c. All the others leave it out. A small change in Ce's spin doesn't show that the coupling matters little.", "The electrons with a U may settle in several states, and this is the lowest that a search found in this cell. The moment on Ce is the spin alone, without the orbital moment, which opposes the spin and is usually larger.", "In our tests on oxides, the gap in r²SCAN with a U missed measured ones by 0.5 eV on average, and was about as often too wide as too narrow."], "caution": "Some of these results are doubtful; see the notes after them.", "structure": {"cell": {"a": 7.128, "b": 6.671, "c": 6.456, "beta": 91.4}, "sites": [["Ce", "2a", 0, 0, 0], ["Ta", "4i", 0.4772, 0, 0.7375], ["V", "2c", 0, 0, 0.5], ["O", "4i", 0.3124, 0, 0.5007], ["O", "4i", 0.3291, 0, 0.9855], ["O", "8j", 0.0094, 0.2106, 0.7176]], "relaxed_in": "r²SCAN+U (U = 1 eV on Ce and 1 eV on V)", "starting_structure": "a calculated one from the Alexandria database"}, "values": {"magnetic_order": "ferromagnetic", "kind_of_order_is_decided_in_this_method": false, "net_moment_μB_per_formula_unit": 3.0, "magnetisation_T": 0.23, "site_moments_μB": {"Ce": 0.82, "V": 1.61}, "with_spin_orbit": {"sizes_of_spin_moments_μB": {"Ce": 0.8, "V": 1.61}, "net_spin_moment_μB_per_formula_unit": 2.99}, "without_it_on_the_same_k_points": {"sizes_of_spin_moments_μB": {"Ce": 0.83, "V": 1.61}, "net_spin_moment_μB_per_formula_unit": 3.0}, "list_of_orders": [{"order": "spins opposed in half of the V–V pairs at 4.88 Å and none of the Ce–V pairs at 3.23 Å", "energy_meV_per_magnetic_atom": -0.1}, {"order": "parallel spins", "energy_meV_per_magnetic_atom": 0}, {"order": "spins opposed in 1/4 of the V–V pairs at 4.88 Å and none of the Ce–V pairs at 3.23 Å", "energy_meV_per_magnetic_atom": 0.0}, {"order": "spins opposed in all of the V–V pairs at 4.88 Å and none of the Ce–V pairs at 3.23 Å", "energy_meV_per_magnetic_atom": 0.1}, {"order": "Ce opposed to V (spins opposed in none of the V–V pairs at 4.88 Å and all of the Ce–V pairs at 3.23 Å)", "energy_meV_per_magnetic_atom": 107}]}, "ground_state": {"method": "r²SCAN+U", "program": "dft", "energy_above_hull_meV_per_atom": 145}, "notes_on_the_results": {"notes": ["By their coarse meshes of k-points, the list's energies can be several meV off.", "The magnetic order is undecided, since the lowest states are too close to rank with confidence. The values are for one of them.", "This is the lowest state found from 11 collinear starts. The list's distances and energies, per Ce or V atom, are from rougher runs with fewer k-points, on the structure relaxed from parallel spins. The differences below zero are too small for those runs to tell, and the lowest had no final run. The list leaves out further states, from +1.7 up."]}}